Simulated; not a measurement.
{"formula": "RbTl2PuI6", "space_group": "R3", "property": "effective masses", "method": {"name": "r²SCAN+rVV10 without spin–orbit coupling or phonons, as the bare bands' conductivity masses, averaged over each edge's carriers at 300 K", "program": "The DFT code and BoltzTraP2 26.3.1"}, "notes": ["A carrier's mass is the harmonic mean over directions.", "The distance to the next band is the least at one k-point, among the states within 0.1 eV of the edge.", "The masses are averaged over magnetic domains.", "A density-of-states mass is that of one band with both spins which would hold as many carriers.", "The moments are held in their order, which a real crystal may have lost at 300 K. Another order, even of nearly the same energy, can halve or double a heavy mass.", "Values are capped at 50 mₑ. A heavier mass is only rough, and the interpolation's noise can make it far too light.", "In reality an actinide's 5f bands are much changed by spin–orbit coupling and by correlation, which are left out, so the figures for any edge that is made of them are only a rough guide.", "Coordinates of k are in the reciprocal axes of the conventional cell.", "The remaining notes are on the crystal's structure and ground state.", "A partly filled 5f shell has several states in r²SCAN, and a calculation can end in one that is up to 0.1 eV per atom above the lowest, with another gap and another ranking of the magnetic orders.", "r²SCAN puts the filled 5f levels of plutonium too high and the empty ones too low, so the real gap may be much wider than r²SCAN's, as it was by 1.5 to 2 eV in our tests of three dioxides.", "With spin–orbit coupling a gap in r²SCAN+rVV10 is usually too narrow, so it needn't be nearer the real one than the gap without.", "r²SCAN+rVV10 can choose the wrong magnetic order, or give one to a crystal that really has none."], "caution": "Some of these results are doubtful; see the notes after them.", "values": {"electron_mass_mₑ": "over 50", "electron_masses_by_direction_mₑ": {"in the ab plane": "over 50", "along c": "over 50"}, "electron_density_of_states_mass_mₑ": 18, "effective_density_of_conduction_states_at_300_K_per_cm3": 2e+21, "conduction_bottom_at": "zone-boundary point k = (0.5, 0, 0.5)", "distance_to_the_next_conduction_band_of_its_spin_eV": 0.0, "distance_to_the_conduction_bottom_of_the_other_spin_eV": 1.7, "hole_mass_mₑ": "over 50", "hole_masses_by_direction_mₑ": {"in the ab plane": "over 50", "along c": "over 50"}, "hole_density_of_states_mass_mₑ": 17, "effective_density_of_valence_states_at_300_K_per_cm3": 1.7e+21, "valence_top_at": "Γ", "distance_to_the_next_valence_band_of_its_spin_eV": 0.06, "distance_to_the_valence_top_of_the_other_spin_eV": 0.45}, "structure": {"cell": {"a": 8.668, "c": 21.87}, "sites": [["Rb", "3a", 0, 0, 0], ["Tl", "3a", 0, 0, 0.199], ["Tl", "3a", 0, 0, 0.7209], ["Pu", "3a", 0, 0, 0.5174], ["I", "9b", 0.0573, 0.3539, 0.105], ["I", "9b", 0.0641, 0.6889, 0.273]], "relaxed_in": "r²SCAN+rVV10", "starting_structure": "a calculated one from the Alexandria database"}, "ground_state": {"method": "r²SCAN+rVV10", "program": "dft", "energy_above_hull_meV_per_atom": 51, "magnetic_order": "ferromagnetic", "kind_of_order_is_decided_in_this_method": false}, "notes_on_the_results": {"notes": ["Electrons, whose edge lies at the zone-boundary point k = (0.5, 0, 0.5): 130 mₑ in the ab plane and 97 along c, with a harmonic mean of 110. Their density-of-states mass, that of one band with both spins which would hold as many carriers as all their valleys do, is 18.3 mₑ. At the edge's own wavevector, the next band of its spin lies 0.04 eV higher. Among the states within 0.1 eV of the edge, that vertical distance falls to zero. The other spin's edge lies about 1.70 eV higher.", "The valence band comes within 0.02 eV of its top at the zone-boundary point k = (0.5, 0, 0.5) too.", "Holes, whose edge lies at Γ: 780 mₑ in the ab plane and 640 along c, with a harmonic mean of 730. Their band comes within 0.02 eV of that edge at the zone-boundary point k = (0.5, 0, 0.5), where the gap counts as direct. Their density-of-states mass, that of one band with both spins which would hold as many carriers as all their valleys do, is 16.8 mₑ. At the edge's own wavevector, the next band of its spin lies 0.06 eV lower. Among the states within 0.1 eV of the edge, that vertical distance is no smaller. The other spin's edge lies about 0.45 eV lower.", "HSE06 puts a band edge in another valley, so the masses may differ from these.", "The gap of these bands, 1.05 eV, is well under HSE06's, 2.52, so their edges may be other states than the real ones, or have other shapes.", "The remaining notes are on the crystal's structure and ground state.", "The ground state's moments on plutonium are the spins alone, without the orbital moments that spin–orbit coupling brings. The real moments on plutonium, and their order, may be quite different, or they may vanish.", "The magnetic order is undecided, since the lowest states are too close to rank with confidence.", "A distortion to a lower symmetry strains the crystal by up to 0.4% and shifts atoms by up to 0.03 Å, which is averaged out in the structure that is given."], "on_the_method": {"known_error": "We have no test on magnets or on bands as narrow as its electrons' and holes', whose masses depend strongly on the functional, and whose real carriers often hop as small polarons."}}, "run_times": {"this_property": ["r²SCAN+rVV10 single point with band energies, 4 runs (10 atoms, 108 k-points, spin-polarised): from 12 min (bands at 89 k-points) to 26 min (bands at 63 k-points) on 16 vCPUs (Intel Xeon), summing to 74 min.", "BoltzTraP2, band interpolation and Boltzmann transport (10 atoms, 7 bands, 116 irreducible k-points): 2 s on 4 vCPUs (Intel Xeon).", "Together these used 20 vCPU-hours."]}}